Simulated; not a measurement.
{"series": "The residual resistivity of Ir (fcc) with Ga on sites of Ir", "what_changes": "their number", "about": "These values are gathered from the members' own records, and the series may have further members that aren't given here. A pair of members is compared in the methods that have both. The methods disagree on it if two put it in opposite orders, each by more than any stated margin, and it's otherwise too close to tell if one is within that margin. Signs are counted likewise. A percentage is null where the mean size is within the margin. Agreement between methods doesn't show that they're right.", "quantities": [{"quantity": "the residual resistivity, in µΩ·cm", "methods_and_checks": ["The Kubo–Greenwood formula on plane-wave DFT in VASP, with our own extrapolation from an added scattering rate η to none, in three random supercells of about 200 sites, with their atoms at rest after relaxations by a learned potential and then PBEsol. The cells' scatter leaves a value unsure by several per cent or more, in all the methods alike, so close members' order is unsure. We didn't calculate whether a crystal would hold so much disorder. We compared about 680 of our results with about 3 defects for each 100 sites, in PBEsol, with the dilute limit by another method and program, which they needn't match exactly. In hosts with ample carriers, about 530 defects with no spin gave a median of 0.99 times that limit, with four fifths between 0.78 and 1.22 times, and all between 0.3 and 2.5. Another 70 weak scatterers, whose limit is under 5 µΩ·cm, gave 0.8 to 2.3 times, and 34 that were run with spin 0.2 to 1.9. In semimetals and other hosts with few carriers, 46 gave 0.1 to 3.3 times. That leaves out the cases that we call unresolved and ten whose guests lay in another place, and no larger amount was compared. The functionals share these errors, so their spread is no bound on them. This method narrowly passed its lab check on crystals. r²SCAN (or PBEsol, for three with moments) was off by a factor of 1.32 on average, where our limit for passing is 1.35, against the measured residual resistivities of 21 crystals with 2 to 26% of vacancies or solutes. It gave 0.6 to 1.3 times the measured value, but 3.5 times for one nitride whose perfect crystal is unstable. It put in the right order all ten pairs that differ only in amount, and whose measured values differ by over 20%. None had interstitials or exchanged atoms, and none was of NiAl, TiN, Ru, Mo, Rh or Ir."], "members": [{"member": "2.9 for each 100 of all its sites", "r²SCAN": 11.2, "PBEsol": 11.5, "LDA": 11.4}, {"member": "12.0 for each 100 of all its sites", "r²SCAN": 52.6, "PBEsol": 51.3, "LDA": 50.6}], "agreement": {"margin": 2.0, "all methods": {"on_each_member's_sign": {"agree": 2, "disagree": 0}, "on_each_pair's_order": {"agree": 1, "disagree": 0}}, "PBEsol against r²SCAN": {"on_each_member's_sign": {"agree": 2, "disagree": 0}, "on_each_pair's_order": {"agree": 1, "disagree": 0}, "mean_difference": -0.5, "mean_absolute_difference_as_percent_of_the_mean_size": 2.5, "mean_absolute_difference_in_changes_between_members_as_percent_of_their_mean_size": 3.9}, "LDA against r²SCAN": {"on_each_member's_sign": {"agree": 2, "disagree": 0}, "on_each_pair's_order": {"agree": 1, "disagree": 0}, "mean_difference": -0.9, "mean_absolute_difference_as_percent_of_the_mean_size": 3.4, "mean_absolute_difference_in_changes_between_members_as_percent_of_their_mean_size": 5.3}}}]}